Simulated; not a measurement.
{"formula": "Rb2TcIBr5", "space_group": "I4mm", "property": "electric field gradients and quadrupole couplings", "method": {"name": "r²SCAN+rVV10", "program": "dft", "known_error": "In our tests on 74 crystals, none a known magnet or with a U, 83 quadrupole couplings lay typically 10% from the measured ones, but small ones can be far off, and in four salts with nearly degenerate d orbitals Fe's Mössbauer splittings were mostly 1.6 to 3 times too large."}, "notes": ["The gradients are for atoms at rest. Vzz is the tensor's principal value of largest size. A coupling is the size of eQVzz/h, for the isotope's tabulated quadrupole moment Q (Stone, IAEA, INDC(NDS)-0833, 2021). A site's number counts its element's sites in the structure's order.", "Spin–orbit coupling is left out, which can move the gradients at and beside I. In our tests it moved some heavy elements' by next to nothing, and Bi's in Bi₂Se₃ by over half.", "The gradients are those of the magnetic state, whose order, uneven filling of the orbitals or slight distortion can give a site a gradient or an asymmetry that the structure's symmetry forbids. Where it makes a site's atoms differ, the largest is given. An NQR line leaves out the hyperfine field of that order, which would split it.", "The remaining notes are on the crystal's structure and ground state.", "Without a U, the gap in r²SCAN+rVV10 of a compound with moments on an open d shell can be several times too narrow.", "With spin–orbit coupling a gap in r²SCAN+rVV10 is usually too narrow, so it needn't be nearer the real one than the gap without.", "r²SCAN+rVV10 can choose the wrong magnetic order, or give one to a crystal that really has none."], "structure": {"cell": {"a": 7.469, "c": 10.618}, "sites": [["Rb", "4b", 0, 0.5, 0], ["Tc", "2a", 0, 0, 0.2485], ["I", "2a", 0, 0, 0.5042], ["Br", "2a", 0, 0, 0.0092], ["Br", "8c", 0.2385, 0.2385, 0.2506]], "relaxed_in": "r²SCAN+rVV10", "starting_structure": "a calculated one from the Alexandria database"}, "values": {"sites": {"Rb": {"Vzz_1e21_V_per_m2": -0.58, "asymmetry": 0.28, "isotope": "87Rb", "quadrupole_coupling_size_MHz": 1.87, "highest_NQR_line_MHz": 0.949}, "Tc": {"Vzz_1e21_V_per_m2": 0.69, "asymmetry": 0.0, "isotope": "99Tc", "quadrupole_coupling_size_MHz": 2.15, "highest_NQR_line_MHz": 0.358}, "I": {"Vzz_1e21_V_per_m2": 50.2, "asymmetry": 0.0, "isotope": "127I", "quadrupole_coupling_size_MHz": 835, "highest_NQR_line_MHz": 251}, "Br1": {"Vzz_1e21_V_per_m2": 29.8, "asymmetry": 0.0, "Vzz_axis": "along c (towards a neighbouring Tc)", "isotope": "79Br", "quadrupole_coupling_size_MHz": 223, "highest_NQR_line_MHz": 111}, "Br2": {"Vzz_1e21_V_per_m2": 31.2, "asymmetry": 0.01, "Vzz_axis": "at right angles to c (towards a neighbouring Tc)", "isotope": "79Br", "quadrupole_coupling_size_MHz": 233, "highest_NQR_line_MHz": 116}}}, "ground_state": {"method": "r²SCAN+rVV10", "program": "dft", "energy_above_hull_meV_per_atom": 8, "magnetic_order": "antiferromagnetic"}, "notes_on_the_results": {"notes": ["By Löwdin's projections, Br1's p orbital along the axis of Vzz holds 1.63 electrons, and the two across it 1.91 each on average; Br2's p orbital along the axis of Vzz holds 1.62 electrons, and the two across it 1.91 each on average. These counts move charge from anions to cations, so they compare only between sites with like neighbours, and to about 0.03 electron. In our tests such counts followed large changes of a gradient, but not always those of about 10%."]}, "run_times": {"this_property": ["r²SCAN+rVV10 single point with electric field gradients (18 atoms, 64 k-points, spin-polarised): 40 s on 16 vCPUs (Intel Xeon).", "r²SCAN+rVV10 single point (18 atoms, 64 k-points, spin-polarised): 33 s on 16 vCPUs (Intel Xeon).", "Together these used 19 vCPU-minutes."]}}